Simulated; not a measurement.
{"formula": "BeO", "space_group": "P6_3mc", "property": "relaxed structure and ground state", "method": {"name": "r²SCAN+rVV10", "program": "dft", "in_general": "The crystal is relaxed with density functional theory in a plane-wave PAW code, using r²SCAN+rVV10, with spin. That is r²SCAN, a meta-GGA functional, with the nonlocal rVV10 term for dispersion forces. DFT starts from a learned potential's guess (PET-MAD or PET-OMat) where that lies near the starting structure, and from the starting structure too where the guess goes far. A few collinear magnetic orders are tried wherever a moment survives, and the relaxation keeps the starting symmetry unless such an order lowers it. All this is at 0 K, for perfectly ordered crystals, without zero-point energy, spin–orbit coupling or a Hubbard U."}, "structure": {"cell": {"a": 2.687, "c": 4.364}, "sites": [["Be", "2b", "1/3", "2/3", 0], ["O", "2b", "1/3", "2/3", 0.3776]], "relaxed_in": "r²SCAN+rVV10", "starting_structure": "a measured one from the Crystallography Open Database", "before_relaxation": {"space_group": "P6_3mc", "cell": {"a": 2.698, "c": 4.38}, "sites": [["Be", "2b", "1/3", "2/3", 0], ["O", "2b", "1/3", "2/3", 0.378]]}}, "values": {"volume_Å3_per_atom": 6.82, "density_g_per_cm3": 3.05, "formation_energy_eV_per_atom": -3.022, "cohesive_energy_eV_per_atom": 6.39, "band_gap_eV": 8.54, "least_direct_gap_eV": 8.54, "magnetic_order": "none"}, "measured": ["Measured at an unlisted temperature: a = 2.698 Å and c = 4.380 Å (Wyckoff, Crystal Structures, volume 1, 1963; COD 9008861). The relaxed volume is 1.2% smaller. In the measured cell, the relaxed fractional coordinates put every atom within 0.01 Å of its measured place."], "notes_on_the_results": {"notes": ["Relaxed BeO: space group P6_3mc, 4 atoms in the primitive cell, 6.82 Å³ per atom, 3.05 g/cm³", "Neighbours: Be has 4 O (3 at 1.64 and 1 at 1.65 Å) [BeO₄ tetrahedron]. O has 4 Be (3 at 1.64 and 1 at 1.65 Å). The shortest Be–Be distance is 2.68 Å.", "Formation energy: −3.022 eV per atom, from hcp Be (space group P6_3/mmc) and O₂ molecules.", "Magnetism: no moments survive from a start with parallel spins.", "Band gap (r²SCAN+rVV10): 8.54 eV, direct, at Γ."]}, "run_times": {"this_calculation": ["r²SCAN+rVV10 single point, 2 runs (4 atoms): 2 s (1,764 k-points) and 4 s (486 k-points, spin-polarised) on 4 vCPUs (Intel Xeon).", "r²SCAN+rVV10 relaxation (4 atoms, 486 k-points, 4 steps): 4 s on 4 vCPUs (Intel Xeon).", "r²SCAN+rVV10 single point with band energies, 2 runs (4 atoms, 486 k-points): 2 s (bands at 3 k-points) and 3 s (bands at 174 k-points) on 4 vCPUs (Intel Xeon).", "Together these used 60 vCPU-seconds."]}}